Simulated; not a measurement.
{"formula": "NaNbO3", "space_group": "Pmn2_1", "property": "spin–orbit splittings at the band edges", "method": {"name": "r²SCAN with spin–orbit coupling", "program": "dft", "known_error": "In our tests on 11 semiconductors with no atom heavier than tellurium, r²SCAN's split-off energies were typically 5% under the measured ones (in Carrier and Wei, arXiv:cond-mat/0403409), while its gaps are usually too narrow, and its spin splittings have had only one test against measurement (Sakano et al., arXiv:1205.3005)."}, "notes": ["The bands, and so the gap, were made self-consistent with spin–orbit coupling, with no atom moved.", "The remaining notes are on the crystal's structure and ground state.", "The gap in r²SCAN is typically 20 to 30% too narrow, by our tests."], "values": {"r²SCAN_gap_without_the_coupling_eV": 2.83, "r²SCAN_gap_with_the_coupling_eV": 2.82, "valence_top_at": "Γ", "conduction_bottom_at": "Γ", "valence_spin_splitting_meV": 0, "valence_spin_splitting_coefficient_α_eV_Å": "under 0.05", "conduction_spin_splitting_meV": 0, "conduction_spin_splitting_coefficient_α_eV_Å": 0.06}, "measured": ["Measured on NaNbO3 (Pbcm): band gap 3.48 eV.", "Measured on NaNbO3 (Pbcm): band gap 3.4 eV (photoconductivity)."], "structure": {"cell": {"a": 7.755, "b": 5.549, "c": 5.504}, "sites": [["Na", "2a", 0, 0.2131, 0], ["Na", "2a", 0, 0.7334, 0.4925], ["Nb", "4b", 0.2462, 0.7443, 0.0042], ["O", "2a", 0, 0.2628, 0.5398], ["O", "2a", 0, 0.7667, 0.9089], ["O", "4b", 0.2154, 0.959, 0.2661], ["O", "4b", 0.2165, 0.457, 0.1826]], "relaxed_in": "r²SCAN", "starting_structure": "a calculated one from the Materials Project"}, "ground_state": {"method": "r²SCAN", "program": "dft", "energy_above_hull_meV_per_atom": 0, "magnetic_order": "none"}, "notes_on_the_results": {"notes": ["Without the coupling, neither edge is a threefold level that lies clear of the other bands, so no split-off energy is given.", "Spins at the valence edge: the band's two branches lie within 1 meV of each other. Near Γ they have no splitting that is linear in k, or one with a coefficient under 0.05 eV Å. The fit gives about 0.025, which is too small to be resolved here.", "Spins at the conduction edge: the band's two branches lie within 1 meV of each other. Near Γ they part by 2αk, with a linear coefficient α of 0.06 eV Å along [0 1 0] and next to nothing across it. The spins keep mostly to one axis, along [1 0 0]. Their component along it makes up 98% of their squared length, with each direction of k weighted by its splitting squared. Rashba's pattern makes up 36% of the spins' squared length, with the same weights."]}, "run_times": {"this_property": ["r²SCAN+SOC single point with band energies (20 atoms, 36 k-points, with a search for the band edges over many further k-points): 45 s on 16 vCPUs (AMD EPYC)."]}}